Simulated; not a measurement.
{"formula": "Mn3Sn(PO4)6", "space_group": "P1", "property": "magnetic ground state among collinear orders", "method": {"name": "r²SCAN+U (U = 1.7 eV on Mn)", "program": "dft", "known_error": "On oxides and halides with a U in our tests, it told rightly whether a magnet has a net moment or is an antiferromagnet in 158 of 184, missed measured ordered moments by 0.3 μB on average, and gave an order to 10 of 11 that really have none. Its competing phases and elements may have used any of our builds. Put on one zero, their energies agreed within 0.13 meV per atom in nine of ten, but about one magnetic run in fifty ended in another state."}, "notes": ["The moments are spins alone, and a site's is that within a sphere whose radius is about 0.4 of its atom's shortest bond.", "A label such as Mn2 counts that element's sites, in the structure's order.", "The values with spin–orbit coupling rest on a further run, with no atom moved and the spins started along c. All the others leave it out.", "In our tests on oxides, the gap in r²SCAN with a U missed measured ones by 0.5 eV on average, and was about as often too wide as too narrow."], "caution": "Some of these results are doubtful; see the notes after them.", "structure": {"cell": {"a": 8.186, "b": 8.209, "c": 8.637, "alpha": 61.69, "beta": 89.78, "gamma": 60.17}, "sites": [["Mn", "1a", 0, 0, 0], ["Mn", "1a", 0.2104, 0.5771, 0.6297], ["Mn", "1a", 0.7126, 0.5916, 0.1074], ["Sn", "1a", 0.4989, 0.0181, 0.4696], ["P", "1a", 0.0954, 0.0884, 0.2974], ["P", "1a", 0.3174, 0.086, 0.8084], ["P", "1a", 0.3973, 0.5181, 0.3007], ["P", "1a", 0.6013, 0.5031, 0.8111], ["P", "1a", 0.8303, 0.7826, 0.3029], ["P", "1a", 0.8965, 0.7923, 0.8056], ["O", "1a", 0.1029, 0.6683, 0.7877], ["O", "1a", 0.1143, 0.0637, 0.1301], ["O", "1a", 0.153, 0.8699, 0.4726], ["O", "1a", 0.1675, 0.0215, 0.8473], ["O", "1a", 0.2028, 0.6994, 0.1389], ["O", "1a", 0.2309, 0.159, 0.3113], ["O", "1a", 0.2428, 0.3028, 0.7987], ["O", "1a", 0.3436, 0.1123, 0.6269], ["O", "1a", 0.3598, 0.4884, 0.4823], ["O", "1a", 0.4576, 0.4433, 0.7906], ["O", "1a", 0.4734, 0.3078, 0.3015], ["O", "1a", 0.5145, 0.9014, 0.9676], ["O", "1a", 0.5445, 0.5865, 0.2649], ["O", "1a", 0.5571, 0.7098, 0.635], ["O", "1a", 0.5862, 0.5348, 0.9747], ["O", "1a", 0.621, 0.9047, 0.3116], ["O", "1a", 0.7434, 0.9385, 0.6187], ["O", "1a", 0.8132, 0.312, 0.8502], ["O", "1a", 0.8517, 0.9686, 0.1577], ["O", "1a", 0.8601, 0.6175, 0.2503], ["O", "1a", 0.8662, 0.6127, 0.9488], ["O", "1a", 0.8772, 0.9498, 0.8627], ["O", "1a", 0.881, 0.2727, 0.2607], ["O", "1a", 0.9814, 0.6493, 0.4914]], "relaxed_in": "r²SCAN+U (U = 1.7 eV on Mn)", "starting_structure": "a calculated one from the Alexandria database"}, "values": {"magnetic_order": "antiferromagnetic", "kind_of_order_is_decided_in_this_method": false, "net_moment_μB_per_formula_unit": 0.0, "site_moments_μB": {"Mn2": [2.56, -2.56], "Mn1": [2.47, -2.47], "Mn3": [2.56, -2.56], "O24": [0.03, -0.03], "O3": [0.08, -0.08], "O9": [0.08, -0.08], "O10": [0.04, -0.04], "O7": [0.04, -0.04], "O4": [0.17, -0.17], "O22": [0.03, -0.03], "O18": [0.15, -0.15], "O15": [0.13, -0.13], "O12": [0.15, -0.15], "O8": [0.04, -0.04], "O14": [0.03, -0.03], "O2": [0.15, -0.15], "O5": [0.17, -0.17], "O23": [0.12, -0.12], "O13": [0.13, -0.13]}, "with_spin_orbit": {"sizes_of_spin_moments_μB": {"Mn": 2.53, "O": {"from": 0.0, "to": 0.17}}}, "without_it_on_the_same_k_points": {"sizes_of_spin_moments_μB": {"Mn": 2.53, "O": {"from": 0.0, "to": 0.17}}}, "list_of_orders": [{"order": "spins opposed in all of the Mn–Mn pairs at 4.58 Å, all at 4.77 Å and all at 5.43 Å", "energy_meV_per_magnetic_atom": -9.4}, {"order": "spins opposed in all of the Mn–Mn pairs at 4.58 Å, none at 4.77 Å and all at 5.43 Å", "energy_meV_per_magnetic_atom": -4.9}, {"order": "spins opposed in all of the Mn–Mn pairs at 4.58 Å, 2/3 at 4.77 Å and 1/3 at 5.43 Å", "energy_meV_per_magnetic_atom": -1.8}, {"order": "spins opposed in all of the Mn–Mn pairs at 4.58 Å, 1/3 at 4.77 Å and 1/3 at 5.43 Å", "energy_meV_per_magnetic_atom": -0.2}, {"order": "parallel spins", "energy_meV_per_magnetic_atom": 0}, {"order": "the ground state's order (spins opposed in none of the Mn–Mn pairs at 4.58 Å, 1/3 at 4.77 Å and 1/3 at 5.43 Å)", "energy_meV_per_magnetic_atom": 5.4}]}, "ground_state": {"method": "r²SCAN+U", "program": "dft", "energy_above_hull_meV_per_atom": 87}, "notes_on_the_results": {"notes": ["By their coarse meshes of k-points, the list's energies can be several meV off.", "The crystal's relaxation began in space group R3 with 34 atoms in the primitive cell, and didn't keep that symmetry.", "The magnetic order is undecided, since the lowest states are too close to rank with confidence. One of them has a net moment of 1.0 μB per formula unit, and the values are for another. Spins are parallel out to 4.56 Å, and opposed in all of the Mn1–Mn3 pairs at 4.74 Å and in none at 4.78 Å. The spins form (110) layers 1.4 to 3.3 Å apart, three up and three down.", "This is the lowest state found from 26 collinear starts. The list's distances and energies, per Mn, are from rougher runs with fewer k-points, on the structure relaxed from parallel spins. With the two compared states relaxed and with the full k-points, this state lies 25 meV per Mn below parallel spins. The order that is lowest in the list ends 11.0 meV per Mn above this one. The list leaves out further states, from +1.5 up.", "This order ends lower than in the list, after a relaxation that shifts atoms by up to 0.20 Å.", "This order drops a symmetry axis through the Mn ions, whose partly filled d level can then take a filling of its orbitals that parallel spins may have missed. So its difference from parallel spins may not be a coupling of the spins, and the order is in doubt.", "The electrons with a U may settle in several states, and this is the lowest that a search found in this cell.", "The ground state's band edges weren't searched for again with spin–orbit coupling, so its gap with that may be too wide."]}}